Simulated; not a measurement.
{"material": "amorphous Bi₆₃Ti₂₄Ge₁₃ oxide", "family": "optical oxide films and glasses", "design": {"base": "Bi", "second": "Ge", "second_percent": 13, "third": "Ti", "third_percent": 24, "fourth": null, "fourth_percent": 0}, "nominal_atomic_percent": {"Bi": 23.46, "Ge": 4.84, "O": 62.76, "Ti": 8.94}, "method": "One cell of this glass, which learned potentials quenched from the melt and DFT then relaxed. One cell's values scatter about the glass's. Springs kept the hot anions from pairing. So fast a quench leaves more disorder than a real glass has, and the composition may really crystallise or unmix. VASP then calculated the cells in r²SCAN+rVV10 at one k-point, without spin. A cell counts as relaxed if no force is over 0.15 eV/Å. A learned potential proposes how the ions follow a strain or a field, and directions in which it slides are pinned. That can leave one cell's modulus a fifth too high. The moduli are Voigt's averages, an upper bound. Neighbours are counted within 1.32 times the cation's usual distance to its three nearest anions, and their means are over the cations. The mean bond length averages each kind of bond's median. The formation energy is from the elements' crystals and molecules, whose runs had their own cutoff and k-meshes, with no correction. The electrons' responses are plain r²SCAN's. The spectrum is of independent electrons on a finer mesh, with the empty bands raised by HSE06's shift. Tauc's line is fitted where α is 30,000 to 200,000 per cm, and no gap is given where it ends well below the cells' lowest transitions. The index is at 633 nm, from ε∞ in a finite field, with that spectrum's dispersion.", "check_against_measurements": {"summary": "Against measurements on dense films and bulk glasses of oxides and oxynitrides, this method's mean error, and its root-mean-square error in a change, were: density 1% low and 5% (45 cases); Young's modulus 18% low and 21% (29 cases); index 1% high and 3% (34 cases); dielectric constant κ 3% low and 37% (76 cases); Tauc gap 13% low and 23% (31 cases, and 1 with no value). Over amorphous materials of all sorts, they were 1% high and 2% for 50 bond lengths, and 1% high and 13% for 53 coordination numbers. No formation energy or thermal conductivity was compared.", "properties": {"density": {"bar": "met", "least_change_taken_as_resolved": "12%"}, "Young's modulus": {"bar": "missed, with an error in a change of 21% (23% among films), against a bar of 11% and 64% for predicting no change", "least_change_taken_as_resolved": "26%"}, "refractive index": {"bar": "missed, with an error in a change of 4.1% among films, against a bar of 3.5% and 19% for predicting no change", "least_change_taken_as_resolved": "7%"}, "dielectric constant κ": {"bar": "missed, with an error in a change of 37% (45% among films), against a bar of 15% and 90% for predicting no change", "least_change_taken_as_resolved": "57%"}, "Tauc gap": {"bar": "missed, with an error in a change of 23%, against a bar of 9% and 39% for predicting no change", "least_change_taken_as_resolved": "26%"}, "mean bond length": {"bar": "missed, with an error in a change of 2.7% among films, against a bar of 2% and 22% for predicting no change", "least_change_taken_as_resolved": "4%"}, "mean coordination number": {"bar": "missed, with an error in a change of 13% (15% among films), against a bar of 10% and 69% for predicting no change", "least_change_taken_as_resolved": "17%"}}}, "atoms_in_the_cell": {"Bi": 24, "Ge": 5, "O": 64, "Ti": 9}, "density_g_per_cm3": 7.248, "youngs_modulus_gpa": 62.666, "mean_coordination": 5.289, "mean_bond_length_angstrom": 2.151, "formation_energy_ev_per_atom": -1.911, "bulk_modulus_gpa": 50.064, "shear_modulus_gpa": 24.263, "failures": [], "structure_from_the_learned_potential": {"cubic_cell_side_angstrom": 11.737, "positions_angstrom": {"Bi": [[10.766, 5.394, 1.727], [2.978, 8.437, 5.97], [0.576, 5.776, 10.29], [2.914, 7.7, 1.233], [7.042, 6.3, 1.301], [8.478, 10.675, 2.884], [9.042, 6.918, 4.31], [10.471, 11.5, 10.241], [11.424, 0.619, 1.772], [4.744, 5.834, 10.15], [5.867, 9.418, 11.729], [9.402, 3.087, 4.565], [8.813, 7.068, 10.275], [10.839, 5.387, 7.057], [7.773, 2.025, 1.11], [11.177, 1.183, 6.951], [10.568, 8.837, 7.071], [3.9, 5.528, 4.188], [7.122, 0.508, 5.725], [3.404, 0.095, 7.283], [7.215, 5.875, 7.463], [1.25, 3.019, 4.059], [4.241, 1.024, 0.555], [6.813, 2.221, 9.232]], "Ge": [[3.701, 11.407, 3.633], [5.81, 8.931, 3.128], [0.818, 9.987, 3.4], [6.335, 8.865, 5.864], [4.879, 3.536, 6.564]], "O": [[5.574, 6.926, 8.419], [7.672, 0.411, 8.637], [1.486, 9.006, 10.71], [9.366, 9.687, 8.93], [9.062, 1.398, 6.063], [9.217, 0.455, 1.362], [3.95, 5.742, 0.841], [0.439, 10.996, 9.092], [5.249, 7.951, 1.687], [1.226, 4.402, 8.461], [0.824, 6.816, 0.591], [6.65, 5.56, 10.856], [4.062, 3.546, 8.141], [7.458, 7.777, 3.039], [2.403, 6.916, 3.108], [1.075, 8.787, 4.626], [11.259, 2.918, 5.72], [4.508, 7.928, 10.621], [4.626, 3.059, 0.597], [11.016, 10.81, 3.509], [7.482, 8.1, 0.116], [9.107, 4.971, 5.798], [10.804, 2.266, 8.714], [10.934, 10.332, 0.192], [6.675, 9.96, 4.472], [10.712, 7.778, 10.826], [6.62, 10.204, 1.97], [8.589, 2.447, 10.904], [3.553, 10.253, 9.208], [2.08, 4.402, 11.256], [2.992, 7.997, 8.17], [7.366, 7.452, 6.065], [4.199, 11.724, 5.28], [6.044, 2.247, 6.899], [0.457, 8.332, 8.2], [11.398, 7.01, 5.726], [0.376, 4.924, 4.032], [1.067, 9.303, 1.806], [1.775, 1.723, 7.071], [11.096, 2.493, 2.942], [6.371, 0.85, 0.156], [7.623, 10.026, 6.737], [8.993, 5.196, 3.046], [11.521, 1.323, 11.378], [7.758, 0.79, 3.664], [5.775, 4.988, 6.161], [3.678, 3.543, 5.307], [11.056, 7.133, 2.998], [2.755, 4.173, 2.819], [10.051, 5.198, 9.38], [5.158, 8.009, 4.647], [4.312, 0.969, 2.641], [5.057, 9.34, 6.998], [9.095, 6.01, 0.45], [4.136, 9.834, 3.018], [11.328, 3.926, 11.072], [2.014, 10.355, 6.989], [2.196, 2.049, 9.871], [8.302, 3.455, 8.539], [1.937, 2.316, 1.023], [6.419, 9.511, 9.432], [1.916, 11.409, 3.57], [2.383, 6.275, 5.51], [9.627, 7.099, 7.674]], "Ti": [[1.634, 9.578, 8.905], [1.083, 2.651, 11.21], [4.55, 8.725, 8.818], [2.271, 3.025, 8.334], [9.781, 3.398, 9.736], [0.771, 6.76, 4.213], [3.172, 4.098, 1.017], [0.16, 8.718, 0.128], [7.723, 10.328, 8.52]]}}, "structure_relaxed_by_dft": {"cubic_cell_side_angstrom": 11.612, "positions_angstrom": {"Bi": [[10.685, 5.245, 1.688], [2.967, 8.418, 5.86], [0.555, 5.833, 10.147], [2.888, 7.638, 1.16], [6.978, 6.183, 1.283], [8.442, 10.553, 2.901], [8.959, 6.825, 4.258], [10.247, 11.419, 10.153], [11.334, 0.7, 1.752], [4.681, 5.683, 9.994], [5.772, 9.33, 0.014], [9.299, 3.0, 4.518], [8.685, 6.968, 10.116], [10.778, 5.296, 6.969], [7.524, 1.918, 1.213], [11.112, 1.105, 6.899], [10.431, 8.752, 6.976], [3.9, 5.546, 4.108], [7.014, 0.478, 5.701], [3.472, 0.09, 7.272], [7.201, 5.697, 7.329], [1.328, 2.991, 4.126], [4.06, 0.97, 0.43], [6.737, 2.187, 9.349]], "Ge": [[3.707, 11.351, 3.587], [5.751, 8.831, 3.103], [0.815, 9.956, 3.394], [6.302, 8.737, 5.833], [4.821, 3.496, 6.422]], "O": [[5.51, 6.849, 8.281], [7.573, 0.391, 8.597], [1.448, 8.943, 10.634], [9.265, 9.58, 8.949], [9.025, 1.286, 5.998], [9.1, 0.466, 1.376], [3.951, 5.667, 0.817], [0.372, 10.943, 9.016], [5.174, 7.844, 1.676], [1.176, 4.256, 8.375], [0.816, 6.704, 0.598], [6.624, 5.414, 10.668], [4.1, 3.598, 8.056], [7.36, 7.678, 2.99], [2.39, 6.903, 3.081], [1.02, 8.752, 4.624], [11.154, 2.91, 5.736], [4.416, 7.787, 10.51], [4.596, 2.996, 0.44], [10.892, 10.795, 3.513], [7.41, 8.003, 0.114], [8.976, 4.904, 5.773], [10.675, 2.183, 8.691], [10.747, 10.222, 0.226], [6.619, 9.844, 4.444], [10.615, 7.639, 10.701], [6.57, 10.121, 1.95], [8.412, 2.431, 10.863], [3.502, 10.151, 9.146], [2.085, 4.356, 11.087], [2.938, 7.918, 8.053], [7.305, 7.295, 5.935], [4.25, 0.078, 5.216], [5.948, 2.183, 6.715], [0.441, 8.249, 8.144], [11.225, 7.003, 5.655], [0.4, 4.898, 4.097], [1.065, 9.247, 1.807], [1.848, 1.701, 6.951], [10.982, 2.518, 2.926], [6.253, 0.761, 0.01], [7.636, 9.811, 6.704], [8.858, 5.082, 3.005], [11.299, 1.428, 11.26], [7.634, 0.836, 3.611], [5.736, 4.913, 5.938], [3.518, 3.564, 5.251], [10.959, 7.056, 2.933], [2.695, 4.128, 2.75], [9.976, 5.133, 9.219], [5.088, 7.892, 4.619], [4.307, 0.996, 2.522], [5.03, 9.304, 6.946], [9.013, 5.871, 0.413], [4.084, 9.744, 3.005], [11.204, 3.981, 10.981], [1.961, 10.326, 6.941], [2.242, 1.954, 9.734], [8.203, 3.418, 8.492], [1.941, 2.224, 0.925], [6.338, 9.379, 9.39], [1.913, 11.38, 3.56], [2.41, 6.289, 5.487], [9.475, 7.013, 7.604]], "Ti": [[1.595, 9.539, 8.814], [1.076, 2.654, 10.996], [4.506, 8.558, 8.723], [2.324, 2.982, 8.219], [9.668, 3.351, 9.68], [0.76, 6.727, 4.158], [3.16, 4.035, 0.968], [0.11, 8.658, 0.164], [7.634, 10.189, 8.473]]}}, "run_times": ["melt and quench on the learned potential PET-MAD-S 1.6 (with VASP's single points, to correct its pressure), 6 runs (102 atoms): 4,628 to 9,671 s each on 4 vCPUs (AMD EPYC, Intel Xeon).", "r²SCAN+rVV10 relaxation in VASP, 6 runs (102 atoms): 923 to 10,251 s each on 16 vCPUs (AMD EPYC, Intel Xeon).", "r²SCAN response to a field in VASP, 3 runs (102 atoms): 1,721 to 3,352 s each on 16 vCPUs (AMD EPYC, Intel Xeon).", "r²SCAN response to a field in VASP (again, by damped steps, as the Born charges had missed their sum rule), with no result: 2,057 s on 16 vCPUs (Intel Xeon).", "r²SCAN+rVV10 elastic constants in VASP, 6 runs (102 atoms): 1,468 to 2,913 s each on 16 vCPUs (AMD EPYC, Intel Xeon).", "HSE06 levels in VASP, 4 runs (102 atoms): 208 to 376 s each on 16 vCPUs (AMD EPYC, Intel Xeon).", "r²SCAN optical spectrum in VASP, 4 runs (102 atoms): 594 to 921 s each on 16 vCPUs (AMD EPYC, Intel Xeon).", "r²SCAN response to a field in VASP (again, by damped steps, as the Born charges had missed their sum rule), 2 runs (102 atoms): 1,755 to 2,675 s each on 16 vCPUs (AMD EPYC, Intel Xeon).", "r²SCAN+rVV10 force constants in VASP, 2 runs (102 atoms): 885 to 1,609 s each on 16 vCPUs (AMD EPYC, Intel Xeon).", "r²SCAN response to a field in VASP, with no result: 3,905 s on 16 vCPUs (AMD EPYC)."]}